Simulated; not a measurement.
{"formula": "MnTiS4", "space_group": "P2/m", "property": "electric field gradients and quadrupole couplings", "method": {"name": "r²SCAN+rVV10", "program": "dft", "known_error": "In our tests on 74 crystals, none a known magnet or with a U, 83 quadrupole couplings lay typically 10% from the measured ones, but small ones can be far off, and in four salts with nearly degenerate d orbitals Fe's Mössbauer splittings were mostly 1.6 to 3 times too large."}, "notes": ["The gradients are for atoms at rest. Vzz is the tensor's principal value of largest size. A coupling is the size of eQVzz/h, for the isotope's tabulated quadrupole moment Q (Stone, IAEA, INDC(NDS)-0833, 2021). A site's number counts its element's sites in the structure's order.", "The gradients are those of the magnetic state, whose order, uneven filling of the orbitals or slight distortion can give a site a gradient or an asymmetry that the structure's symmetry forbids. Where it makes a site's atoms differ, the largest is given. An NQR line leaves out the hyperfine field of that order, which would split it.", "The remaining notes are on the crystal's structure and ground state.", "r²SCAN+rVV10 can choose the wrong magnetic order, or give one to a crystal that really has none."], "caution": "The crystal's structure or ground state is in some doubt; see the notes after the results.", "structure": {"cell": {"a": 5.794, "b": 3.376, "c": 6.183, "beta": 107.85}, "sites": [["Mn", "1a", 0, 0, 0], ["Ti", "1e", 0.5, 0.5, 0], ["S", "2m", 0.2486, 0, 0.7627], ["S", "2n", 0.2314, 0.5, 0.2312]], "relaxed_in": "r²SCAN+rVV10", "starting_structure": "a calculated one from the Alexandria database"}, "values": {"sites": {"Mn": {"Vzz_1e21_V_per_m2": -1.69, "asymmetry": 0.72, "Vzz_axis": "along c", "isotope": "55Mn", "quadrupole_coupling_size_MHz": 13.5, "highest_NQR_line_MHz": 3.74}, "Ti": {"Vzz_1e21_V_per_m2": -1.5, "asymmetry": 0.03, "isotope": "49Ti", "quadrupole_coupling_size_MHz": 8.96, "highest_NQR_line_MHz": 1.92}, "S1": {"Vzz_1e21_V_per_m2": 7.23, "asymmetry": 0.23, "isotope": "33S", "quadrupole_coupling_size_MHz": 12.1, "highest_NQR_line_MHz": 6.12}, "S2": {"Vzz_1e21_V_per_m2": -7.6, "asymmetry": 0.29, "isotope": "33S", "quadrupole_coupling_size_MHz": 12.8, "highest_NQR_line_MHz": 6.47}}}, "ground_state": {"method": "r²SCAN+rVV10", "program": "dft", "energy_above_hull_meV_per_atom": 32, "magnetic_order": "antiferromagnetic"}, "notes_on_the_results": {"notes": ["By Löwdin's projections, Mn's d orbitals hold 5.43 electrons, and dxy + dx²−y² − (dxz + dyz)/2 − dz² is −0.02, with z along the axis of Vzz. These counts move charge from anions to cations, so they compare only between sites with like neighbours, and to about 0.03 electron. A positive imbalance makes Vzz more positive, but uneven p orbitals, which aren't counted, often outweigh it.", "The remaining notes are on the crystal's structure and ground state.", "Calculated moments can open a gap as narrow as this crystal's in one that is really a metal, as r²SCAN's do in TaSe₂, though a real gap may also be wider."]}, "run_times": {"this_property": ["r²SCAN+rVV10 single point with electric field gradients (12 atoms, 384 k-points, spin-polarised): 27 s on 16 vCPUs (AMD EPYC).", "r²SCAN+rVV10 single point (12 atoms, 384 k-points, spin-polarised): 35 s on 16 vCPUs (AMD EPYC).", "Together these used 17 vCPU-minutes."]}}